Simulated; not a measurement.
{"formula": "Ga4Sb3As", "space_group": "P-43m", "property": "core-level shift in X-ray photoemission", "of": {"line": "Sb 3d", "reference": "antimony, in space group 166"}, "method": {"name": "r²SCAN without spin–orbit coupling, with a core electron taken out of one atom in a supercell of 32 atoms, and the valence electrons relaxed (ΔSCF). Our own script subtracts the reference crystal's result", "program": "VASP 6.6.1, with our DFT code and pydefect 0.10.1 for a charged supercell's images", "known_error": "In our tests on 31 lines of mostly covalent crystals with a gap and no oxygen or halogen, it missed the measured shifts by 0.3 eV on average, usually too high, and by about 0.9 in diamond, AlN and ZnS, while in ionic oxides most shifts were about 1 eV too high."}, "notes": ["The hole leaves the supercell charged. The screening part includes a correction of +0.15 eV for its periodic images, with the electrons' permittivity of 15.0 that our DFT code gives in r²SCAN.", "Counted from the valence band's top, as the known error's measurements of such crystals are too, a shift tells as much of that top as of the atom's charge. Counted from the Fermi level, as most spectra are, the line would lie higher by up to that top's real distance from the conduction band. The top is r²SCAN's, whose error differs between kinds of state, so a small shift between two crystals with unlike tops may be the functional's.", "If the valence band's top is mainly of the p states of Sb, spin–orbit coupling would raise it, and the shift with it, by tenths of an eV.", "A positive shift is a higher binding energy than the reference's. The initial-state part is from the level's depth in the ground state, and the screening part is positive where the hole is screened less well than in the reference. Satellites, vibrations and surfaces are left out.", "The level's depth is from the crystal's own cell, and the screening part from two runs of the supercell with the same settings, with the hole and without. There the hole's atom is a species of its own, and the others may have softer PAW files.", "The reference was calculated at its measured structure.", "The remaining notes are on the crystal's structure and ground state.", "With spin–orbit coupling a gap in r²SCAN+rVV10 is usually too narrow, so it needn't be nearer the real one than the gap without."], "caution": "The crystal's structure or ground state is in some doubt; see the notes after the results.", "values": {"binding_energy_from_the_valence_band_top_eV": 527.71, "binding_energy_shift_eV": -0.49, "initial_state_part_eV": -0.87, "screening_part_eV": 0.38, "counted_from": "the valence band's top", "reference_counted_from": "the Fermi level"}, "structure": {"cell": {"a": 5.993}, "sites": [["Ga", "4e", 0.241, 0.241, 0.241], ["Sb", "3c", 0, 0.5, 0.5], ["As", "1a", 0, 0, 0]], "relaxed_in": "r²SCAN+rVV10", "starting_structure": "an ordered model of a disordered alloy, made by putting other elements into a structure from the Materials Project or the Crystallography Open Database and relaxing it with the learned potential PET-OMat"}, "ground_state": {"method": "r²SCAN+rVV10", "program": "our DFT code", "energy_above_hull_meV_per_atom": 24, "magnetic_order": "none"}, "notes_on_the_results": {"notes": ["The remaining notes are on the crystal's structure and ground state.", "In r²SCAN+rVV10, a gap as narrow as this crystal's is often half the real one, or less."]}, "run_times": {"this_property": ["Our DFT code, r²SCAN DFPT permittivity and Born charges with their ground state (8 atoms, 256 k-points, 256-point k-mesh for the density and further k-points of its own for the field's response): 31 s on 16 vCPUs (AMD EPYC).", "pydefect, image-charge correction: 2 s on 4 vCPUs (AMD EPYC).", "Its runs, timed or not, include those on its reference."]}}